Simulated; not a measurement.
{"formula": "BaSr3", "space_group": "P2/m", "property": "magnetic moments under pressure", "method": {"name": "r²SCAN, from cells of slightly less and more volume with the shape and atoms relaxed, at 0 K", "program": "dft", "known_error": "In our tests of r²SCAN on three strongly magnetic metals, the net moment's fall with pressure was within 12% of the measured one in two of them, but three times too small in YFe₂, and in 29 crystals whose d ln m/d ln V was 1 or more, another meta-GGA found no magnetic order in half, and typically differed by a factor of two in the rest."}, "caution": "Some of these results are doubtful; see the notes after them.", "values": {"log_moment_slope_with_log_volume": 0.83, "hydrostatic_bulk_modulus_GPa": 10.7}, "structure": {"cell": {"a": 4.249, "b": 6.845, "c": 8.341, "beta": 102.71}, "sites": [["Ba", "1a", 0, 0, 0], ["Sr", "1g", 0.5, 0, 0.5], ["Sr", "2n", 0.2568, 0.5, 0.7463]], "relaxed_in": "r²SCAN", "starting_structure": "a calculated one from the Alexandria database"}, "ground_state": {"method": "r²SCAN", "program": "dft", "energy_above_hull_meV_per_atom": 10, "magnetic_order": "antiferromagnetic"}, "notes_on_the_results": {"notes": ["With 2% less and more volume (steps of 0.02 in ln V), and the shape and atoms relaxed, in the same magnetic order, the pressure changes by +0.22 and −0.21 GPa, which is a bulk modulus of 10.7 GPa. Each 1% of volume changes a by 0.36%, b by 0.26% and c by 0.41%, and the angles too.", "The integral of the spin density's size, which is 0.57 μB per atom, changes by −1.94% when squeezed and by +1.38% when stretched, so d ln m/d ln V is 0.83.", "Its elastic constants didn't settle whether the structure is mechanically stable, and these results are for it with its symmetry kept.", "The remaining notes are on the crystal's structure and ground state.", "Only some starts reach its moments, and DFT often gives such a metal moments that the real one lacks, so this one's may not be real."]}, "run_times": {"this_property": ["r²SCAN relaxation in a fixed cell, 7 runs (8 atoms, 192 k-points, spin-polarised): from 26 s (1 step) to 66 s (2 steps) on 16 vCPUs (Intel Xeon), summing to 5.4 min."]}}